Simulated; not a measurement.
{"fragment": "SiH3", "formula": "SiH3", "covered_by": "acac*, 3 in the cell, or 1.7 a nm²", "abbreviations": {"acac": "acetylacetonate, C5H7O2"}, "face": "Mo(110)", "about": "Part of a network of reactions for the thermal atomic layer deposition of Mo on itself. The slab was cut from the crystal at rev-vdW-DF2's lattice (a = 3.149 Å), and is 6.7 Å thick, with its lowest 50% of atoms held. In rev-vdW-DF2's tests of this slab with Cl, CO and an adatom, a finer k-mesh than the energies' moved an energy of adsorption by up to 0.03 eV (1.5%), a wider cell (where the site was the same) by 0.02 eV (0.8%), and more held layers by 0.02 eV (0.9%), where the percentages are of those energies' mean size. ", "method": "Plane-wave PAW DFT in our DFT code. rev-vdW-DF2 made the structures and vibrations, from starts that learned potentials proposed, and r²SCAN+rVV10, optB88-vdW and RPBE are single points on those structures. optB88-vdW is close kin to rev-vdW-DF2, so their agreement shows little. RPBE has no dispersion, so it binds large fragments too weakly, to the slab and to each other. A star marks what is adsorbed. Energies are electronic, with no zero-point energy unless they say so. PET-MAD ran with D3 dispersion. The slab is Mo100, with its lowest 50 atoms held, in a cell of 1.75 nm² by 25 Å, with a dipole correction. Its k-mesh is 2×2 shifted for structures and 3×3 for energies, which are extrapolated from a Gaussian smearing of 0.2 eV. Each energy had a search for lower electronic states. rev-vdW-DF2's also tested for a magnet, and the other methods have spin only where it found one. In a bond or a structure the slab's atoms are marked (s) and the layer's (l), and z is from the slab's highest atom under the layer alone. Atoms count as bonded within 1.22 times the sum of their covalent radii plus 0.1 Å, and hollows of different stacking aren't told apart. Wavenumbers are with the slab held still, so by the reduced mass the stretch of a bond to one of its atoms is too low, by up to about half where that atom is much the lighter. The layer is held still too, so the stretch of a heavy atom's bond to one of its light atoms can be several times too low. The layer's copies are spectators, and whatever the equation names is added to them. Every structure has that same count, which stay whole on the slab but are arranged anew, and its energy is taken against the layer alone, as its own search arranged it, which needn't be the lowest way. What is added can squeeze the spectators into the rest of a small cell, which can cost more than on a wide face at this coverage. Only a metal atom that is added, bare or in a complex, may bond to spectators, and not if one of its ligands is their like. Any other bond to one counts as another species, and so as another step. Whether such a layer would form, or last at a process's temperature, isn't tested here.", "the_layer_alone_in_rev-vdW-DF2": {"copies_by_their_bonds": {"C to 1 Mo (×2); C to 2 Mo; O to 2 Mo (×2)": 2, "C to 1 Mo (×3); O to 2 Mo; O to 3 Mo": 1}}, "known_errors": ["Against 9 binding energies of H, O and small molecules on Ru, Rh and Ir, derived from measurements, the mean absolute error was 0.33 eV (29% of the mean size) in rev-vdW-DF2, 0.49 (43%) in r²SCAN+rVV10, 0.33 (29%) in optB88-vdW and 0.29 (25%) in RPBE. In rev-vdW-DF2, all of them were too strong. RPBE's error is mostly that of NH₃ and two alkanes, which it binds too weakly or not at all. In rev-vdW-DF2, 7 differences between them of over 0.2 eV (0.61 on average) were 25% off, and 100% had the right sign. So rev-vdW-DF2 missed our pass mark (0.2 eV and 25%, with differences under 50% off and 85% right in sign). Trends between faces are barely tested. No measured case had a halogen, a precursor or a large ligand, or was on Mo or a compound.", "That check is of clean faces. Among spectators only two values were checked, water's binding among O on Ru and CO's barrier to burning among O on Rh (with 0.44 of a layer, against the measured 0.5), and the mean absolute error was 0.18 eV (20% of the mean size) in rev-vdW-DF2, 0.33 (37%) in r²SCAN+rVV10, 0.18 (21%) in optB88-vdW and 0.27 (30%) in RPBE. These are too few for a pass.", "A lower arrangement may exist. A fragment that is no step's reactant has seldom had such a start.", "Of 161 random states and tops on covered faces, a search twice as long from another seed found one lower by over 0.1 eV for 29 (18%), by 1.12 eV at most, and only a higher one for 25. It found one for 1 of the 2 that had none.", "In 14 random cases with no spin in the narrower cells, VASP's r²SCAN+rVV10 gave the saddles' heights over their two ends within 0.008 eV of this program's on average (1.0% of their mean size), and 0.04 eV at worst."], "search": "The learned potential PET-MAD relaxed 73 starts, and then 32 changes to the lowest. Some were set aside, as it broke up (23 starts); a spectator broke up (5 starts); it bonded to a spectator (2 starts). Another learned potential relaxed the lowest again. DFT relaxed 4 of the proposed structures.", "reaction": "SiH4(g) → SiH3* + 0.5 H2(g)", "its_energy_eV": {"covered": {"rev-vdW-DF2": -2.13, "r²SCAN+rVV10": -2.37, "optB88-vdW": -1.98, "RPBE": -1.52, "range": "0.85 eV, 43% of their mean size (0.39 eV without RPBE)", "signs": "agree"}, "clean": {"rev-vdW-DF2": -2.11, "r²SCAN+rVV10": -2.36, "optB88-vdW": -1.95, "RPBE": -1.61}}, "rise_from_the_clean_face_eV": {"rev-vdW-DF2": -0.02, "r²SCAN+rVV10": -0.01, "optB88-vdW": -0.03, "RPBE": 0.08, "range": "0.11 eV, of values near zero (0.02 eV without RPBE)", "signs": "too near zero to tell"}, "in_rev-vdW-DF2": {"bonded": "Si to 3 Mo; H to 1 Mo (×2)", "bonded_on_the_clean_face": "Si to 3 Mo; H to 1 Mo (×2)", "bonds_to_the_slab_Å": {"Si1–Mo(s)": [2.5, 2.55, 2.57], "H3–Mo(s)": [1.86], "H4–Mo(s)": [1.86]}, "own_bonds_Å": {"Si1–H2": 1.5, "Si1–H3": 1.69, "Si1–H4": 1.73}, "bader_charge_e": -0.58, "bader_charges_e": {"Si1": 1.14, "H2": -0.63, "H3": -0.56, "H4": -0.52}, "work_function_eV": {"the_layer_alone": 3.88, "with_it": 3.92}, "wavenumbers_cm-1": "176 203 327 410 505 513 590 976 1166 1426 1436 2078", "to_the_nearest_spectators_Å": ["H3–H(l) 2.88", "Si1–H(l) 3.44", "Si1–H(l) 3.72"], "structure_Å": "Si1 0.00 0.00 1.76; H2 0.19 0.00 3.25; H3 -0.63 -1.57 1.73; H4 -1.50 0.86 1.82; Mo(s) -1.51 1.06 -0.03; Mo(s) -0.56 -1.62 -0.13; Mo(s) 1.27 0.99 -0.15; H(l) -2.06 -3.40 3.44; H(l) 1.40 -2.95 2.83; H(l) 2.91 1.88 3.11"}, "notes": ["Some of the clean face's values are from a cell of another width."], "doubts": ["Some of these results are doubtful; see the notes after them."], "notes_on_the_results": {"doubts": ["In rev-vdW-DF2 1 of 4 starts of SiH3* didn't stay as they were. The lowest of those became SiH2* + H*, 0.14 eV below the given state, which may be short-lived."]}, "run_times": ["a search for a fragment's layers with the learned potential PET-MAD (212 atoms): 4,289 s on 16 vCPUs (AMD EPYC).", "anneals by molecular dynamics, and relaxations with a learned potential, and not DFT (142 atoms): 137 s on one shared H100.", "relaxations with a learned potential, and not DFT, 2 runs (142 to 146 atoms): 2 to 3 s each on one shared H100.", "rev-vdW-DF2 relaxation of a slab in our DFT code, 9 runs (142 to 146 atoms): 337 to 1,524 s each on 16 vCPUs (AMD EPYC, Intel Xeon).", "a run of our DFT code that needed more memory, 2 runs (142 to 146 atoms): 266 to 501 s each on 16 vCPUs (AMD EPYC).", "rev-vdW-DF2 single point on a slab in our DFT code, with a search for lower electronic states, 2 runs (142 to 146 atoms): 374 to 1,028 s each on 32 vCPUs (AMD EPYC, Intel Xeon).", "a search for a fragment's poses with the learned potential PET-MAD (104 atoms): 126 s on 16 vCPUs (Intel Xeon).", "a search for a fragment's poses among spectators with the learned potential PET-MAD (146 atoms): 436 s on 16 vCPUs (Intel Xeon).", "rev-vdW-DF2 single point on a slab in our DFT code, with a search for lower electronic states, 2 runs (142 atoms): 791 to 836 s each on 16 vCPUs (AMD EPYC, Intel Xeon).", "r²SCAN+rVV10 single point on a slab in our DFT code, with a search for lower electronic states, 2 runs (142 to 146 atoms): 429 to 563 s each on 16 vCPUs (AMD EPYC).", "optB88-vdW single point on a slab in our DFT code, with a search for lower electronic states, 2 runs (142 to 146 atoms): 150 to 194 s each on 16 vCPUs (AMD EPYC).", "RPBE single point on a slab in our DFT code, with a search for lower electronic states, 2 runs (142 to 146 atoms): 118 to 248 s each on 16 vCPUs (AMD EPYC, Intel Xeon).", "rev-vdW-DF2 force constants of an adsorbate by finite differences in our DFT code (146 atoms): 700 s on 16 vCPUs (AMD EPYC)."]}